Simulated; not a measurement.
{"formula": "AgCuAl2Te4", "space_group": "I-42m", "property": "electric field gradients and quadrupole couplings", "method": {"name": "r²SCAN+rVV10", "program": "dft", "known_error": "In our tests on 74 crystals, 83 quadrupole couplings of various elements lay typically 10% from the measured ones, and within 25% four times in five, though small ones can be far off."}, "notes": ["The gradients are for atoms at rest. Vzz is the tensor's principal value of largest size. A coupling is the size of eQVzz/h, for the isotope's tabulated quadrupole moment Q (Stone, IAEA, INDC(NDS)-0833, 2021).", "Spin–orbit coupling is left out, which can move the gradients at and beside Te. In our tests it moved some heavy elements' by next to nothing, and Bi's in Bi₂Se₃ by over half.", "The remaining notes are on the crystal's structure and ground state.", "r²SCAN+rVV10 puts Cu's and Ag's filled d levels too high, so such a compound's gap is typically 0.6 to 1.1 eV too narrow, and can close.", "With spin–orbit coupling a gap in r²SCAN+rVV10 is usually too narrow, so it needn't be nearer the real one than the gap without."], "values": {"sites": {"Ag": {"Vzz_1e21_V_per_m2": -1.62, "asymmetry": 0.0}, "Cu": {"Vzz_1e21_V_per_m2": -1.48, "asymmetry": 0.0, "Vzz_axis": "along c", "isotope": "63Cu", "quadrupole_coupling_size_MHz": 7.88, "highest_NQR_line_MHz": 3.94}, "Al": {"Vzz_1e21_V_per_m2": 0.42, "asymmetry": 0.0, "isotope": "27Al", "quadrupole_coupling_size_MHz": 1.48, "highest_NQR_line_MHz": 0.445}, "Te": {"Vzz_1e21_V_per_m2": -23.6, "asymmetry": 0.77}}}, "structure": {"cell": {"a": 6.072, "c": 12.382}, "sites": [["Ag", "2a", 0, 0, 0], ["Cu", "2b", 0, 0, 0.5], ["Al", "4d", 0, 0.5, 0.25], ["Te", "8i", 0.2368, 0.2368, 0.3747]], "relaxed_in": "r²SCAN+rVV10", "starting_structure": "a calculated one from the Alexandria database"}, "ground_state": {"method": "r²SCAN+rVV10", "program": "dft", "energy_above_hull_meV_per_atom": 22, "magnetic_order": "none"}, "notes_on_the_results": {"notes": ["By Löwdin's projections, Cu's d orbitals hold 9.86 electrons, and dxy + dx²−y² − (dxz + dyz)/2 − dz² is 0.00, with z along the axis of Vzz. These counts move charge from anions to cations, so they compare only between sites with like neighbours, and to about 0.03 electron. A positive imbalance makes Vzz more positive, but uneven p orbitals, which aren't counted, often outweigh it."]}, "run_times": {"this_property": ["r²SCAN+rVV10 single point with electric field gradients (8 atoms, 200 k-points): 29 s on 4 vCPUs (AMD EPYC).", "r²SCAN+rVV10 single point (8 atoms, 200 k-points): 27 s on 4 vCPUs (AMD EPYC).", "Together these used 3.7 vCPU-minutes."]}}